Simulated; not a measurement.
{"formula": "Be2ZnH6", "space_group": "Ibam", "property": "refractive index and optical absorption", "method": {"name": "r²SCAN by independent particles, moved to HSE06's gap, without excitons, local fields, phonons or spin–orbit coupling", "program": "dft", "known_error": "In our tests on 54 crystals with direct gaps over 1.2 eV, it missed the refractive index measured below the gap by 3% on average, while Abbe numbers were about a quarter too high, and absorption near the edge was often only half the measured."}, "notes": ["Coordinates of k are in the reciprocal axes of the conventional cell.", "The remaining notes are on the crystal's structure and ground state.", "The gap in r²SCAN is typically 20 to 30% too narrow, by our tests."], "values": {"refractive_index_at_long_wavelengths": 1.8, "electronic_permittivity": 3.23, "refractive_index_at_589_nm": 1.83, "refractive_index_at_589_nm_by_polarisation": {"along a": 1.81, "along b": 1.84, "along c": 1.84}, "birefringence_at_long_wavelengths": 0.029, "birefringence_at_589_nm": 0.033, "abbe_number": 33, "onset_of_direct_absorption_at_1_per_μm_eV": 6.27, "onset_above_band_gap_eV": 0.28, "onset_of_direct_absorption_at_10_per_μm_eV": 6.81, "direct_absorption_at_589_nm_per_μm": 0, "efficiency_of_an_ideal_solar_cell_0.5_μm_thick_by_direct_absorption_percent": 0.0}, "structure": {"cell": {"a": 4.137, "b": 9.422, "c": 8.192}, "sites": [["Be", "8j", 0.1463, 0.1735, 0], ["Zn", "4a", 0, 0, 0.25], ["H", "8j", 0.1989, 0.8094, 0], ["H", "16k", 0.2479, 0.4025, 0.3567]], "relaxed_in": "r²SCAN", "starting_structure": "a calculated one from the Alexandria database"}, "ground_state": {"method": "r²SCAN", "program": "dft", "energy_above_hull_meV_per_atom": 31, "magnetic_order": "none"}, "notes_on_the_results": {"notes": ["Every transition is moved up by 0.82 eV, which makes the least direct gap 6.08 eV, as in HSE06. The band gap in HSE06 is 6.00 eV, and without phonons nothing is absorbed between the two.", "The transition across r²SCAN's least direct gap, at the zone-boundary point k = (0, 1, 0), is weak: its Kane energy 2|p|²/m is 0.59 eV, as a mean over polarisations (0.00 along a, 1.8 along b and 0.00 along c). The first transition at that point whose mean Kane energy is 1 eV or more lies 0.23 eV higher.", "Some polarisation reaches 1 per μm at 6.21 eV, and at 6.71 eV all of them do, a spread of 0.50 eV. By axis, it is first reached at 6.71 eV along a, 6.21 eV along b and 6.23 eV along c.", "Up to 13 eV, the mean ε₂, smoothed by 0.1 eV, has a peak of 9.2 at 8.0 eV.", "The onsets share the error of HSE06's gap. In our tests on crystals other than halides to which it gave 4 to 6 eV, HSE06 missed 14 measured band gaps by 0.4 eV on average, nearly always too narrow, and 28 edges of absorption by as much, either way."]}, "run_times": {"this_property": ["HSE06 single point with band energies (18 atoms, 45 k-points, bands at 8 k-points): 11 s on 16 vCPUs (Intel Xeon).", "r²SCAN single point with independent-particle optics (18 atoms, 135 k-points, 64 bands, k·p interpolation between the k-points): 37 s on 4 vCPUs (Intel Xeon).", "r²SCAN single point with independent-particle optics (18 atoms, 135 k-points, 1 k-point for the optics, 29 empty bands): 12 s on 4 vCPUs (Intel Xeon).", "Together these used 6.2 vCPU-minutes."]}}